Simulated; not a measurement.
{"formula": "C9H11ClN2O", "space_group": "P-1", "property": "band gap under pressure", "method": {"name": "r²SCAN+rVV10, from cells of slightly less and more volume with the shape and atoms relaxed, at 0 K", "program": "dft", "known_error": "In our tests of r²SCAN on nine mostly stiff crystals without moments, the gap's dE/d ln V was on average 1.0 eV from the measured one and its dE/dP 7 meV per GPa, though a soft crystal's error per GPa can be many times that."}, "notes": ["Its molecules, chains or layers are only weakly bound to one another, so the modulus, and any slope per GPa, is rough.", "The remaining notes are on the crystal's structure and ground state.", "In a crystal of molecules, the gap in r²SCAN+rVV10 was typically 35 to 45% narrower than by G₀W₀ in our tests."], "structure": {"cell": {"a": 6.96, "b": 8.782, "c": 8.856, "alpha": 108.49, "beta": 102.97, "gamma": 106.05}, "sites": [["C", "2i", -0.0126, 0.1791, 0.199], ["C", "2i", -0.0031, 0.2206, 0.061], ["C", "2i", 0.0901, 0.3062, 0.3626], ["C", "2i", 0.1076, 0.3902, 0.087], ["C", "2i", 0.2001, 0.4774, 0.389], ["C", "2i", 0.2067, 0.5192, 0.2497], ["C", "2i", 0.3116, 0.6105, 0.5593], ["C", "2i", 0.4765, 0.7448, 0.8379], ["C", "2i", 0.4849, 0.8675, 0.7738], ["H", "2i", 0.079, 0.8789, 0.067], ["H", "2i", 0.0991, 0.9525, 0.8193], ["H", "2i", 0.0849, 0.2723, 0.4696], ["H", "2i", 0.0755, 0.8754, 0.351], ["H", "2i", 0.1208, 0.4209, -0.0201], ["H", "2i", 0.2484, 0.0394, 0.4981], ["H", "2i", 0.2963, 0.65, 0.2682], ["H", "2i", 0.341, 0.4685, 0.7112], ["H", "2i", 0.3413, 0.8397, 0.5204], ["H", "2i", 0.4482, -0.0067, 0.1661], ["H", "2i", 0.4599, 0.2454, 0.0349], ["O", "2i", 0.2302, 0.9348, 0.4034], ["N", "2i", 0.368, 0.587, 0.703], ["N", "2i", 0.3836, 0.7818, 0.6021], ["Cl", "2i", 0.2779, 0.2289, 0.7374]], "relaxed_in": "r²SCAN+rVV10", "starting_structure": "a measured one from the Crystallography Open Database"}, "values": {"gap_slope_with_pressure_meV_per_GPa": -130, "gap_slope_with_log_volume_eV": 1.67, "least_direct_gap_slope_with_log_volume_eV": 1.6, "hydrostatic_bulk_modulus_GPa": 12.8}, "ground_state": {"method": "r²SCAN+rVV10", "program": "dft", "energy_above_hull_meV_per_atom": 156, "band_gap_eV": 2.97, "magnetic_order": "none"}, "notes_on_the_results": {"notes": ["With 2% less and more volume (steps of 0.02 in ln V), and the shape and atoms relaxed, the pressure changes by +0.27 and −0.24 GPa, which is a bulk modulus of 12.8 GPa. Each 1% of volume changes a by 0.59%, b by 0.19% and c by 0.42%, and the angles too.", "The r²SCAN+rVV10 gap changes by −33 meV when squeezed and by +33 meV when stretched, so dE/d ln V is 1.67 eV and dE/dP is −130.5 meV per GPa.", "The least direct gap changes by −32 meV when squeezed and by +32 meV when stretched, so its dE/d ln V is 1.60 eV and its dE/dP is −125.2 meV per GPa.", "The remaining notes are on the crystal's structure and ground state.", "Its volume ends 7% smaller than in the measured structure from which it began. The calculation leaves out thermal and zero-point expansion."]}, "run_times": {"this_property": ["r²SCAN+rVV10 relaxation in a fixed cell, 11 runs (48 atoms, 96 k-points): from 22 s (1 step) to 2.1 min (9 steps) on 16 vCPUs (Intel Xeon), summing to 13 min.", "r²SCAN+rVV10 single point with band energies, 3 runs (48 atoms, 36 k-points, bands at 52 k-points): 13 to 27 s each on 16 vCPUs (Intel Xeon), summing to 56 s.", "Together these used 3.7 vCPU-hours."]}}